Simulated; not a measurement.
{"formula": "AgCuP2O6", "space_group": "C2/c", "property": "band gap", "method": {"name": "HSE06, without phonons or spin–orbit coupling, but for the values that name the coupling", "program": "dft", "known_error": "In our tests on 80 compounds of Cu or Ag, HSE06 missed the measured gap by 0.35 eV on average, and was usually too narrow."}, "notes": ["Coordinates of k are in the reciprocal axes of the conventional cell.", "The remaining notes are on the crystal's structure and ground state.", "r²SCAN binds monovalent Cu in oxides too weakly against divalent Cu and the metal, by about 0.1 eV for each Cu atom in our test against measurement. So it makes Cu₂O unstable against CuO and Cu, though the real one is stable."], "structure": {"cell": {"a": 10.703, "b": 10.682, "c": 4.721, "beta": 106.02}, "sites": [["Ag", "4e", 0, 0.1127, 0.25], ["Cu", "4e", 0, 0.7195, 0.25], ["P", "8f", 0.2093, 0.4187, 0.2155], ["O", "8f", 0.1307, 0.3043, 0.1038], ["O", "8f", 0.1465, 0.0898, 0.7051], ["O", "8f", 0.16, 0.4675, 0.4871]], "relaxed_in": "r²SCAN", "starting_structure": "a calculated one from the Alexandria database"}, "values": {"band_gap_eV": 3.32, "gap_type": "indirect", "valence_top_at": "zone-boundary point k = (1, 0, −0.5)", "conduction_bottom_at": "Γ", "least_direct_gap_eV": 3.37, "least_direct_gap_at": "Γ", "band_gap_with_spin_orbit_eV": 3.29}, "ground_state": {"method": "r²SCAN", "program": "dft", "energy_above_hull_meV_per_atom": 83, "band_gap_eV": 1.9, "magnetic_order": "none"}, "notes_on_the_results": {"notes": ["The gap with spin–orbit coupling is HSE06's, less the 0.03 eV that the coupling takes from the gap in r²SCAN on this structure."]}, "run_times": {"this_property": ["HSE06 single point with band energies (20 atoms, 36 k-points, bands at 4 k-points): 32 s on 16 vCPUs (AMD EPYC).", "r²SCAN+SOC single point with band energies (20 atoms, 36 k-points, with a search for the band edges over many further k-points): 17 s on 16 vCPUs (AMD EPYC).", "Together these used 13 vCPU-minutes.", "Of these, the runs added for a study of the band edges with spin–orbit coupling (methods run: r²SCAN+SOC) used 4.5 vCPU-minutes.", "A calculation may also rest on runs that weren't added for it."]}}